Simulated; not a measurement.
{"formula": "YCoNiSi2", "space_group": "I-4m2", "property": "orbital make-up of the electronic states", "method": {"name": "r²SCAN, with Löwdin's projections of the states", "program": "our DFT code", "known_error": "In our tests on 61 crystals, our DFT code and VASP agreed within 0.05 eV on a centre and 1 point on a share nine times in ten, but another choice of orbitals often changes a share by 10 to 60% of itself, and typically moves a centre by 0.1 eV, or by 0.3 for an early metal's d and 0.7 for a metal's p."}, "notes": ["Our DFT code projects the states on free atoms' orbitals, made orthogonal by Löwdin's method, and our own script averages over energy, so counts and shares are approximate.", "A shell's centre is the mean energy of the middle 80% of its filled states, over all its element's atoms, and its marks are the means around their 10% and 90% points. Its count includes its share of the bonds, so a formally empty shell has one too.", "Energies are from the Fermi level, and states are counted down to −12 eV, or −17 for Y 4d and Si 3p. A shell may have gaps between its marks, so its centre is a mean and needn't be a level. Weight in a distant band can pull a mark far out, and the centre too.", "Densities of states are of both spins, and are converged to about 5%, except beside narrow peaks and in dips. Those at the Fermi level are averaged over about 0.1 eV, so beside a steep edge they take in its tail.", "The rest of the states lies in shells that aren't named, such as most elements' outer s, or in no orbital, as between the atoms. Most metals' empty p shells aren't projected on, so their neighbours' counts and shares take in part of that weight.", "The d shell of Y is wide enough to take in part of the neighbours' states, so its weight in the filled states and at the Fermi level can be too high.", "The remaining notes are on the crystal's structure and ground state.", "r²SCAN can give a metal moments that are too large, or that the real one lacks, and can choose the wrong order."], "values": {"filled_shells": {"Y 4d": {"electrons_per_atom": 2.3, "centre_eV": -2.87, "lower_mark_eV": -8.2, "upper_mark_eV": -0.4}, "Co 3d": {"electrons_per_atom": 7.9, "centre_eV": -2.17, "lower_mark_eV": -4.0, "upper_mark_eV": -0.8}, "Ni 3d": {"electrons_per_atom": 8.9, "centre_eV": -2.53, "lower_mark_eV": -4.0, "upper_mark_eV": -1.2}, "Si 3p": {"electrons_per_atom": 3.1, "centre_eV": -3.64, "lower_mark_eV": -6.4, "upper_mark_eV": -1.1}}, "states_at_the_fermi_level_per_eV_per_atom": 0.38, "mean_states_per_eV_per_atom_in_ranges_from_the_fermi_level": {"−1.5 to 0 eV": 0.75, "−0.3 to 0 eV": 0.43, "0 to 0.3 eV": 0.34, "0 to 1.5 eV": 0.42}, "shares_at_the_fermi_level_percent": {"Co 3d": 27, "Y 4d": 24, "Si 3p": 21, "Ni 3d": 16, "the rest": 12}, "states_at_the_fermi_level_per_eV_per_atom_of_its_element": {"Y 4d": 0.46, "Co 3d": 0.51, "Ni 3d": 0.3, "Si 3p": 0.2}}, "structure": {"cell": {"a": 3.932, "c": 9.558}, "sites": [["Y", "2a", 0, 0, 0], ["Co", "2c", 0, 0.5, 0.25], ["Ni", "2d", 0, 0.5, 0.75], ["Si", "4e", 0, 0, 0.3715]], "relaxed_in": "r²SCAN", "starting_structure": "a calculated one from the Alexandria database"}, "ground_state": {"method": "r²SCAN", "program": "our DFT code", "energy_above_hull_meV_per_atom": 0, "magnetic_order": "ferromagnetic"}, "notes_on_the_results": {"notes": ["Within 1.5 eV of the Fermi level the density of states, per eV and atom and averaged over about 0.1 eV, is highest (1.22) at −1.20 eV. Within 1.5 eV of the Fermi level it is lowest (0.27) at the upper end of that range."]}, "run_times": {"this_property": ["Our DFT code, r²SCAN single point with density of states (5 atoms, 10×10×10 k-mesh, 18×18×18 k-mesh for the density of states, spin-polarised): 40 s on 16 vCPUs (AMD EPYC)."]}}